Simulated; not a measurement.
{"formula": "ZnIrF6", "space_group": "R-3", "property": "refractive index and optical absorption", "method": {"name": "r²SCAN by independent particles, moved to HSE06's gap, without excitons, local fields, phonons or spin–orbit coupling", "program": "The DFT code (and the DFT code for the ground state's spin–orbit coupling)", "known_error": "We have no test on magnets, and in our tests on 54 other crystals with direct gaps over 1.2 eV, it missed the refractive index measured below the gap by 3% on average."}, "notes": ["Spin–orbit coupling, which is left out, may change the gap and this spectrum.", "The onsets share the error of HSE06's gap. In our one test on a magnet of a 4d or 5d metal HSE06's gap was about 2 eV wider than the measured one, and in 44 magnetic insulators of 3d metals it missed by 0.7 eV on average.", "The remaining notes are on the crystal's structure and ground state.", "The magnetic orders were compared without spin–orbit coupling, which is strong on Ir, and can change which is lowest.", "r²SCAN can choose the wrong magnetic order, or give one to a crystal that really has none."], "caution": "Some of these results are doubtful; see the notes after them.", "values": {"refractive_index_at_long_wavelengths": 1.71, "electronic_permittivity": 2.92, "refractive_index_at_589_nm": 1.91, "refractive_index_at_589_nm_by_polarisation": {"across c": 1.81, "along c": 2.11}, "birefringence_at_long_wavelengths": 0.044, "birefringence_at_589_nm": 0.307, "abbe_number": null, "onset_of_direct_absorption_at_1_per_μm_eV": 2.13, "onset_above_band_gap_eV": 0.02, "onset_of_direct_absorption_at_10_per_μm_eV": 4.99, "direct_absorption_at_589_nm_per_μm": 0, "efficiency_of_an_ideal_solar_cell_0.5_μm_thick_by_direct_absorption_percent": 9.7}, "structure": {"cell": {"a": 4.993, "c": 13.801}, "sites": [["Zn", "3a", 0, 0, 0], ["Ir", "3b", 0, 0, 0.5], ["F", "18f", 0.0097, 0.3592, 0.2491]], "relaxed_in": "r²SCAN", "starting_structure": "a calculated one, made by putting other elements into a structure from the Materials Project or the Crystallography Open Database and relaxing it with the learned potential PET-OMat"}, "ground_state": {"method": "r²SCAN", "program": "The DFT code, and the DFT code for spin–orbit coupling, in r²SCAN's locally collinear form", "energy_above_hull_meV_per_atom": 0, "magnetic_order": "ferromagnetic", "kind_of_order_is_decided_in_this_method": false}, "notes_on_the_results": {"notes": ["Every transition is moved up by 1.63 eV, which makes the least direct gap 2.11 eV, as in HSE06. That is also its band gap, to within 0.02 eV.", "The transition across r²SCAN's least direct gap, at Γ, is forbidden or nearly so: its Kane energy 2|p|²/m is under 0.01 eV. No transition at that point up to 3.0 eV higher has a mean Kane energy of 1 eV.", "The polarisations' onsets lie close together: their spread, from where one reaches 1 per μm to where all do, is 0.03 eV.", "Up to 9 eV, the mean ε₂, smoothed, has peaks of 0.84 at 2.3 eV, 2.2 at 5.7 eV, 2.3 at 7.7 eV and 4.3 at 8.9 eV.", "The mean index doesn't rise from 656 nm to 486, where it is 1.78 and 1.60, so it has no Abbe number.", "The mean indices, the absorption, its onsets and the efficiency are from n and k averaged over the three principal polarisations, whose permittivities are the eigenvalues of the complex tensor. The electronic permittivity is the mean of those eigenvalues in the static limit, and so needn't be the mean index squared.", "Sunlight (AM1.5G) offers 12.5 mA/cm² above the band gap of 2.10 eV, of which a film 500 nm thick on a mirror, with no reflection at its front, absorbs 5.9. With only the radiative loss of a perfect absorber with that gap, a film's efficiency would be 9.7%. That is as uncertain as the absorption near the edge.", "The shift exceeds the gap that it corrects, so the strength of the absorption near the edge is uncertain. Where that absorption is strong, the index is uncertain too, even at long wavelengths. In a magnet one shift for all transitions is crude, and those within an ion's own shell, which colour many such crystals, are missing. If p, d or f levels of Ir form a band edge, spin–orbit coupling mixes them, which can brighten a weak or forbidden transition, though not one that parity forbids.", "The remaining notes are on the crystal's structure and ground state.", "The magnetic order is undecided, since the lowest states are too close to rank with confidence.", "Without a U, the gap in r²SCAN of a compound with moments on an open d shell can be several times too narrow.", "Spin–orbit coupling takes the ground state's largest spin moment from 0.52 to 0.05 μB.", "The two runs' gaps are 0.69 eV with the coupling and 0.50 eV without it, and the gap that is given adds that change to the ground state's own.", "With spin–orbit coupling, Ir's spin density can point many ways within each atom, and r²SCAN has no unique form for that. The run with it takes the locally collinear form, which follows the spin's direction at each point. The gap and Ir's spin can depend strongly on that choice, and on the code. The projected form, which is the DFT code's default and takes only the spin along one axis, tends to give narrower gaps, and the multicollinear form wider ones. None is known to be the most accurate."]}, "run_times": {"this_property": ["HSE06 single point with band energies (8 atoms, 81 k-points, bands at 5 k-points, spin-polarised): 22 s on 16 vCPUs (AMD EPYC).", "r²SCAN single point with independent-particle optics, 2 runs (8 atoms, 8×8×8 k-mesh, spin-polarised): 44 s (1 k-point for the optics, 15 empty bands) and 15 min (28 empty bands) on 4 vCPUs (AMD EPYC).", "Together these used 67 vCPU-minutes."]}}